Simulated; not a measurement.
{"formula": "SrCuMnS3", "space_group": "P2_1/m", "property": "altermagnetism and spin splitting", "method": {"name": "r²SCAN", "program": "dft", "known_error": "Its classing of a given order agreed with a second analysis for all 137 antiferromagnets in our tests, so it is as sure as the calculated order and structure."}, "notes": ["In the calculated order, spins are opposed in all of the Mn–Mn pairs at 3.63 Å and in none at 3.83 Å. The real crystal's pattern can be another.", "The remaining notes are on the crystal's structure and ground state.", "Without a U, r²SCAN can turn an insulating sulfide or selenide with moments into a metal, as r²SCAN did GaV₄S₈ in our tests, though most such metals had no gap in HSE06 either.", "r²SCAN can give a metal moments that are too large, or that the real one lacks, and can choose the wrong order."], "structure": {"cell": {"a": 7.751, "b": 3.832, "c": 8.38, "beta": 107.5}, "sites": [["Sr", "2e", 0.2048, 0.25, 0.2433], ["Cu", "2e", 0.0861, 0.25, 0.5918], ["Mn", "2e", 0.6736, 0.25, 0.1499], ["S", "2e", 0.1076, 0.25, 0.8675], ["S", "2e", 0.5485, 0.25, 0.8556], ["S", "2e", 0.7628, 0.25, 0.4532]], "relaxed_in": "r²SCAN", "starting_structure": "a calculated one from the Alexandria database"}, "values": {"is_altermagnet": false, "largest_spin_moment_within_a_sphere_μB": 3.76}, "ground_state": {"method": "r²SCAN", "program": "dft", "energy_above_hull_meV_per_atom": 63, "magnetic_order": "antiferromagnetic"}, "notes_on_the_results": {"notes": ["It isn't an altermagnet, since an inversion takes one spin's atoms to the other's, which makes the two spins' bands the same at every k-point. None of the orders that were searched is one."]}}